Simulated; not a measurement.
{"material": "amorphous Zn₄₇In₂₉Sn₁₇Ga₇ oxide", "family": "amorphous oxide semiconductors", "design": {"base": "Zn", "second": "Sn", "second_percent": 17, "third": "Ga", "third_percent": 7, "fourth": "In", "fourth_percent": 29}, "nominal_atomic_percent": {"Ga": 2.98, "In": 12.34, "O": 57.45, "Sn": 7.23, "Zn": 20.0}, "method": "The learned potential PET-MAD-S 1.6 cooled 6 melts of about 101 atoms (starting temperature 2900 to 3700 K) at 64 to 81 K/ps, with its pressure corrected to DFT's, to 45% of their starting temperature, and then to 300 K in a few ps. r²SCAN+rVV10 then relaxed each glass's atoms and volume at 0 K. Springs kept the hot anions from pairing. So fast a quench leaves more disorder than a real glass has, and the composition may really crystallise or unmix. VASP then calculated the cells in r²SCAN+rVV10 at one k-point, without spin. A cell counts as relaxed if no force is over 0.15 eV/Å. A learned potential proposes how the ions follow a strain or a field, and directions in which it slides are pinned. That can leave one cell's modulus a fifth too high. The moduli are Voigt's averages, an upper bound. Neighbours are counted within 1.32 times the cation's usual distance to its three nearest anions, and their means are over the cations. The mean bond length averages each kind of bond's median. The formation energy is from the elements' crystals and molecules, whose runs had their own cutoff and k-meshes, with no correction. The electrons' responses are plain r²SCAN's. ε∞ is from our DFT code, by perturbation theory on a 3×3×3 mesh, with the cells as VASP had relaxed them. The ions' part of κ is VASP's, with Born charges from a finite field at one k-point. The spectrum is VASP's, of independent electrons on a 3×3×3 mesh, with the empty bands raised by HSE06's shift. Tauc's line is fitted where α is 30,000 to 200,000 per cm, and no gap is given where it ends well below the cells' lowest transitions. The index is at 633 nm, from our DFT code's ε∞, with that spectrum's dispersion.", "check_against_measurements": {"summary": "Against measurements on dense films and bulk glasses of oxides and oxynitrides, this method's mean error, and its root-mean-square error in a change, were: density 1% low and 5% (45 cases); Young's modulus 18% low and 21% (29 cases); index 1% high and 3% (34 cases); dielectric constant κ 3% low and 37% (76 cases); Tauc gap 13% low and 23% (31 cases, and 1 with no value). Over amorphous materials of all sorts, they were 1% high and 2% for 50 bond lengths, and 1% high and 13% for 53 coordination numbers. No formation energy or thermal conductivity was compared. Those cases had ε∞ from VASP's finite field at one k-point, so the index and κ with our DFT code's ε∞ haven't been compared with measurements.", "properties": {"density": {"bar": "met", "least_change_taken_as_resolved": "12%"}, "Young's modulus": {"bar": "missed, with an error in a change of 21% (23% among films), against a bar of 11% and 64% for predicting no change", "least_change_taken_as_resolved": "26%"}, "refractive index": {"bar": "missed, with an error in a change of 4.1% among films, against a bar of 3.5% and 19% for predicting no change", "least_change_taken_as_resolved": "7%"}, "dielectric constant κ": {"bar": "missed, with an error in a change of 37% (45% among films), against a bar of 15% and 90% for predicting no change", "least_change_taken_as_resolved": "57%"}, "mean bond length": {"bar": "missed, with an error in a change of 2.7% among films, against a bar of 2% and 22% for predicting no change", "least_change_taken_as_resolved": "4%"}, "mean coordination number": {"bar": "missed, with an error in a change of 13% (15% among films), against a bar of 10% and 69% for predicting no change", "least_change_taken_as_resolved": "17%"}}}, "density_g_per_cm3": {"mean": 6.245, "standard_error": 0.039, "cells": 6}, "youngs_modulus_gpa": {"mean": 108.867, "standard_error": 2.268, "cells": 6}, "refractive_index": {"mean": 2.143, "standard_error": 0.007, "cells": 4}, "static_dielectric_constant": {"mean": 14.235, "standard_error": 0.421, "cells": 4}, "mean_coordination": {"mean": 4.957, "standard_error": 0.051, "cells": 6}, "mean_bond_length_angstrom": {"mean": 2.056, "standard_error": 0.002, "cells": 6}, "formation_energy_ev_per_atom": {"mean": -1.708, "standard_error": 0.007, "cells": 6}, "reuss_lower_bound_on_youngs_modulus_gpa": 101.28, "neighbours": {"Ga": {"O": {"number": 4.444, "median_distance_angstrom": 1.885}}, "In": {"O": {"number": 5.554, "median_distance_angstrom": 2.155}}, "O": {"Ga": {"number": 0.231, "median_distance_angstrom": 1.885}, "In": {"number": 1.184, "median_distance_angstrom": 2.155}, "Sn": {"number": 0.718, "median_distance_angstrom": 2.058}, "Zn": {"number": 1.539, "median_distance_angstrom": 2.003}}, "Sn": {"O": {"number": 5.659, "median_distance_angstrom": 2.058}}, "Zn": {"O": {"number": 4.413, "median_distance_angstrom": 2.003}}}, "notes_on_the_results": {"remarks": ["HSE06's highest filled and lowest empty levels at Γ, which may be a defect's, lie 2.03, 2.26, 2.38, 2.20 eV apart in the cells. It puts the six levels on each side of the gap 1.19 eV further apart, on average, than r²SCAN does.", "No Tauc gap is given, since the fitted line ends below the cells' lowest transitions.", "The cells' own indices are 2.159, 2.134, 2.127, 2.151, and those cells' mean density is 6.227 g/cm³."]}, "run_times": ["r²SCAN response to a field in our DFT code, 4 runs (99 to 101 atoms): 30 to 40 s each on one H100."]}